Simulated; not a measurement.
{"formula": "BaCuGa2", "space_group": "Cmcm", "property": "barrier to an atom's migration", "of": {"atom": "Ga", "mechanism": "interstitial", "path": "the easiest"}, "method": {"name": "a search for hops in the learned potential PET-MAD, which gave no path to be calculated in r²SCAN", "program": "UPET 0.3.1 and ASE 3.30", "known_error": "For self-interstitials in our tests, plain r²SCAN was within 0.06 eV of the measured barrier in four pure metals, and 0.8 eV above it in platinum."}, "notes": ["The search ran in the learned potential PET-MAD, in a supercell of 48 atoms that repeats every 11.3 Å, with the crystal's lattice held. The interstitial and its saddles were then relaxed again in a cell of 288 atoms (18.9 Å), whose energies are given.", "Within one search, any second potential only recalculates the energies, with no atom moved, and its figures aren't given here."], "structure": {"cell": {"a": 4.133, "b": 12.344, "c": 7.159}, "sites": [["Ba", "4c", 0, 0.0421, 0.25], ["Cu", "4c", 0, 0.767, 0.25], ["Ga", "8f", 0, 0.3172, 0.0647]], "relaxed_in": "r²SCAN", "starting_structure": "a calculated one from the Alexandria database"}, "values": {"barrier_eV": null}, "ground_state": {"method": "r²SCAN", "program": "dft", "energy_above_hull_meV_per_atom": 23, "magnetic_order": "none"}, "notes_on_the_results": {"notes": ["No barrier is given, since in the learned potential PET-MAD the extra Ga takes a site of Cu and pushes that atom out, which would then move on in its place.", "The interstitial can rest in several forms. The lowest turned up only along one of the paths, and is a pair of Ga atoms 3.18 Å apart that share one Ga site (1 atom of Cu has moved 2.2 Å). Form A, which is 0.33 eV higher, is a pair of Ga atoms 2.33 Å apart that share one Ga site. Form B, which is 0.37 eV higher, is at (0.00, 0.41, 0.25), with 2 Ga at 2.39 Å and 2 Cu at 2.66 Å. Form C, which is 0.51 eV higher, is at (0.00, 0.50, 0.00), with 2 Ga at 2.41 Å and 4 Ba at 3.09 Å. Form D, which is 1.05 eV higher, is at (0.00, 0.68, 0.25), with 1 Cu at 2.26 Å and 2 Ga at 2.45 Å (1 atom of Cu has moved 1.2 Å).", "Energies are counted from the interstitial's lowest form. The interstitial's lowest hops are one from form A to form B, of 1.04 Å along ⟨021⟩, with its saddle at 0.38 eV; one from form A to form C, in which 2 atoms move together, by 1.64 and 1.04 Å, at 0.57 eV; one from form B to form C, of 2.08 Å in the bc plane, at 0.57 eV; one from form A to form A, in which 3 atoms move together, by 2.14, 1.31 and 1.31 Å, at 0.88 eV; one from form A to form D, in which 2 atoms move, but not in step, by 2.23 and 1.31 Å, at 1.12 eV. Of 24 candidate hops, 11 were followed to a saddle, and 6 of those proved to be several hops in a row. The search dropped 3 of the 24 beforehand, for lying over about 5 eV halfway or for sliding to another resting place.", "As the potential relaxes them, without DFT, the hops that it followed to a saddle cross the crystal along c at 0.57 eV, which fails a check and may be far off. That figure doesn't count as a value. Every barrier, place, length and energy here, but the perfect crystal's, comes from structures that the learned potential relaxed and DFT didn't."]}, "run_times": {"this_property": ["The learned potential PET-MAD, relaxations and nudged elastic bands for an interstitial's hops, then single points of the smaller cell in PET-OMat (49 atoms, at least 11 paths, minima and saddles relaxed again with 289 atoms): 49 min on 16 vCPUs (Intel Xeon)."]}}